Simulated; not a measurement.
{"formula": "BaPbF6", "space_group": "R-3m", "property": "relaxed structure and formation energy", "method": {"name": "r²SCAN", "program": "our DFT code", "known_error": "On oxides and halides in our tests, it missed measured formation enthalpies by 0.07 eV per atom and volumes by 1% on average. Its competing phases and elements may have used any of our builds. Put on one zero, their energies agreed within 0.13 meV per atom in nine of ten, but about one magnetic run in fifty ended in another state."}, "notes": ["The values with spin–orbit coupling rest on a further run, with no atom moved. All the others leave it out. In our tests on four compounds of Pb, formation energies lay 0.12 eV per atom below measured enthalpies on average without the coupling, and 0.03 below with it.", "The hull is built from a list of measured and predicted phases of these elements, in the same method. Most of those were relaxed by a learned potential and then loosely by DFT, which in a few left the potential's cell as it was.", "Without spin–orbit coupling, which lowers free atoms of Tl, Pb, Bi and Po, the cohesive energy is too high.", "The formation energy is relative to bcc Ba, fcc Pb and F₂ molecules.", "A real form can lie above another if it is made at high pressure or temperature. DFT can also misrank two forms, as r²SCAN puts rutile above anatase, and hcp Co above bcc.", "The gap of a halide in r²SCAN is typically 25 to 35% too narrow, by our tests."], "caution": "Some of these results are doubtful; see the notes after them.", "values": {"formation_energy_eV_per_atom": -2.951, "energy_above_hull_meV_per_atom": 12, "cohesive_energy_eV_per_atom": 4.22, "band_gap_eV": 3.86, "gap_is_direct": true, "least_direct_gap_eV": 3.86, "density_g_per_cm3": 6.0, "volume_Å3_per_atom": 15.85, "magnetic_order": "none", "formation_energy_with_spin_orbit_eV_per_atom": -2.915, "band_gap_with_spin_orbit_eV": 3.89, "least_direct_gap_with_spin_orbit_eV": 3.89, "dimensions_of_bonding": 3, "is_polar": false, "nearest_neighbours_Å": {"Pb–F": 2.07, "Ba–F": 2.79}, "neighbours": {"Ba": "12 F (6 at 2.79 and 6 at 2.95 Å)", "Pb": "6 F at 2.07 Å [PbF₆ octahedron, angles 84 to 96°]", "F": "1 Pb at 2.07 Å and 2 Ba at 2.79 and 2.95 Å"}, "shortest_distances_of_other_pairs_Å": {"Ba–Pb": 3.8}, "lowest_mixture_of_other_formulas": [{"formula": "Ba2PbF8", "space_group": "Pnma", "share_of_atoms": 0.688, "formation_energy_eV_per_atom": -3.332, "structure_is_by_analogy": true}, {"formula": "PbF4", "space_group": "I4_1/amd", "share_of_atoms": 0.312, "formation_energy_eV_per_atom": -2.059, "structure_is_from": "OQMD"}], "energy_above_that_mixture_meV_per_atom": -17}, "measured": ["Measured: volume 15.08 Å³/atom (diffraction)."], "structure": {"cell": {"a": 7.607, "c": 7.592}, "sites": [["Ba", "3a", 0, 0, 0], ["Pb", "3b", 0, 0, 0.5], ["F", "18h", 0.1213, 0.8787, 0.674]], "relaxed_in": "r²SCAN", "before_relaxation": {"source": "a calculated one from the Materials Project", "space_group": "R-3m", "cell": {"a": 7.614, "c": 7.597}, "sites": [["Ba", "3a", 0, 0, 0], ["Pb", "3b", 0, 0, 0.5], ["F", "18h", 0.1214, 0.8786, 0.6746]]}}, "repeats": [{"of": "relaxation and ground state", "report": ["VASP relaxed BaPbF₆ again in r²SCAN, from our DFT code's structure but with its own starting spins, with VASP's own PAW files and energies of the elements. Our DFT code's values are in brackets.", "It has space group R-3m, with a = 7.614 Å (7.607 Å), c = 7.594 Å (7.592 Å), and no atom shifted by more than 0.002 Å within the cell.", "Formation energy: −2.951 eV per atom (−2.951).", "Volume: 15.88 Å³ per atom (15.85).", "Gap: 3.84 eV (3.86)."], "run_times": {"this_calculation": ["The learned potential PET-OMat, finite-difference Hessian to precondition DFT's relaxation (8 atoms): 8 s on 4 vCPUs (AMD EPYC)."]}}], "notes_on_the_results": {"notes": ["A learned potential took the relaxation's first steps, and DFT finished it. Its relaxation looked for no distortion of lower symmetry, except any that an order of spins or orbitals brings. A separate calculation of its harmonic phonons, in the same method, gave an imaginary mode. That may mean that the crystal would distort at 0 K. These values are for the structure as given.", "Through its 12 F, Ba shares faces with 2 Pb, edges with 6 Ba, and corners with 6 Pb. Through its 6 F, Pb shares faces with 2 Ba, and corners with 6 Ba.", "The crystal lies 12 meV per atom above another structure of this formula, one built by analogy with a form of BaSnF₆, in space group R-3. That structure has a formation energy of −2.963 eV per atom and 15.0 Å³ per atom, and is listed with 8 atoms in its primitive cell. On its own mesh of k-points, that structure's gap is 4.0 eV in r²SCAN.", "The PbF₄ in the mixture lies 20 meV per atom below a measured form, which is in space group I4/mmm (COD 1528583).", "The relaxed crystal is itself among the listed phases, one from the Materials Project, and the Materials Project or the COD lists a sample in its space group.", "No moments survive from a start with parallel spins.", "The band gap is direct, at Γ."]}, "run_times": {"relaxation_and_ground_state": ["Our DFT code, r²SCAN single point, 3 runs (8 atoms): from 5 s (54 k-points) to 11 s (320 k-points) on 4 vCPUs (AMD EPYC), summing to 24 s.", "Our DFT code, r²SCAN relaxation (8 atoms, 108 k-points, 5 steps): 11 s on 4 vCPUs (AMD EPYC).", "Our DFT code, r²SCAN single point with band energies, 2 runs (8 atoms, 108 k-points): 7 s (bands at 3 k-points) and 11 s (bands at 60 k-points) on 4 vCPUs (AMD EPYC).", "Our DFT code, r²SCAN+SOC single point with band energies (8 atoms, 54 k-points, bands at 10 k-points): 11 s on 4 vCPUs (AMD EPYC).", "Together these used 4.3 vCPU-minutes."]}}